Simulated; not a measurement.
{"formula": "CoNi", "space_group": "P4/nmm", "property": "magnetic moments under pressure", "method": {"name": "r²SCAN, from cells of slightly less and more volume with the shape and atoms relaxed, at 0 K", "program": "dft", "known_error": "In our tests of r²SCAN on three strongly magnetic metals, the net moment's fall with pressure was within 12% of the measured one in two of them, but three times too small in YFe₂, and in 29 crystals whose d ln m/d ln V was 1 or more, another meta-GGA found no magnetic order in half, and typically differed by a factor of two in the rest."}, "notes": ["The remaining notes are on the crystal's structure and ground state.", "r²SCAN puts the magnetic metals Cr, Fe and Co too low in energy beside many of their compounds, so one that has been made can seem unstable, most of all where that element is among its competing phases.", "r²SCAN can give a metal moments that are too large, or that the real one lacks, and can choose the wrong order."], "structure": {"origin_choice": 2, "cell": {"a": 2.47, "c": 6.959}, "sites": [["Co", "2c", 0.25, 0.25, 0.1241], ["Ni", "2c", 0.25, 0.25, 0.6264]], "relaxed_in": "r²SCAN", "starting_structure": "a calculated one from the Alexandria database"}, "values": {"log_moment_slope_with_log_volume": 0.52, "hydrostatic_bulk_modulus_GPa": 219}, "ground_state": {"method": "r²SCAN", "program": "dft", "energy_above_hull_meV_per_atom": 27, "magnetic_order": "ferromagnetic"}, "notes_on_the_results": {"notes": ["With 2% less and more volume (steps of 0.02 in ln V), and the shape and atoms relaxed, in the same magnetic order, the pressure changes by +4.60 and −4.15 GPa, which is a bulk modulus of 219 GPa. Each 1% of volume changes a by 0.32% and c by 0.36%.", "The integral of the spin density's size, which is 1.49 μB per atom, changes by −0.99% when squeezed and by +1.07% when stretched, so d ln m/d ln V is 0.52. The net moment changes by −0.021 and +0.024 μB per formula unit.", "The remaining notes are on the crystal's structure and ground state.", "The crystal lies 27 meV per atom above another structure of this formula, one from our own calculations in space group Pmma."]}, "run_times": {"this_property": ["r²SCAN relaxation in a fixed cell, 7 runs (4 atoms, 5,054 k-points, spin-polarised): from 14 s (1 step) to 46 s (3 steps) on 16 vCPUs, summing to 3.4 min."]}}